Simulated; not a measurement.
{"formula": "ScGa3N4", "space_group": "Cm", "property": "spin–orbit splittings at the band edges", "method": {"name": "r²SCAN with spin–orbit coupling", "program": "dft", "known_error": "In our tests on 11 semiconductors with no atom heavier than tellurium, r²SCAN's split-off energies were typically 5% under the measured ones (in Carrier and Wei, arXiv:cond-mat/0403409), while its gaps are usually too narrow, and its spin splittings have had only one test against measurement (Sakano et al., arXiv:1205.3005)."}, "notes": ["The bands, and so the gap, were made self-consistent with spin–orbit coupling, with no atom moved.", "Coordinates of k are in the reciprocal axes of the conventional cell.", "The remaining notes are on the crystal's structure and ground state.", "The gap in r²SCAN is typically 20 to 30% too narrow, by our tests."], "values": {"r²SCAN_gap_without_the_coupling_eV": 2.58, "r²SCAN_gap_with_the_coupling_eV": 2.58, "valence_top_at": "zone-boundary point k = (0, 0, 0.5)", "conduction_bottom_at": "Γ", "valence_spin_splitting_meV": 0, "valence_spin_splitting_coefficient_α_eV_Å": "under 0.05", "conduction_spin_splitting_meV": 0, "conduction_spin_splitting_coefficient_α_eV_Å": "under 0.05"}, "structure": {"cell": {"a": 11.922, "b": 3.263, "c": 5.664, "beta": 118.33}, "sites": [["Sc", "2a", 0, 0, 0], ["Ga", "2a", 0.2433, 0, 0.9038], ["Ga", "2a", 0.4974, 0, 0.4916], ["Ga", "2a", 0.7493, 0, 0.4161], ["N", "2a", 0.057, 0, 0.7067], ["N", "2a", 0.3067, 0, 0.3015], ["N", "2a", 0.5645, 0, 0.242], ["N", "2a", 0.8014, 0, 0.8011]], "relaxed_in": "r²SCAN", "starting_structure": "an ordered model of a disordered alloy, made by putting other elements into a structure from the Materials Project or the Crystallography Open Database and relaxing it with the learned potential PET-OMat"}, "ground_state": {"method": "r²SCAN", "program": "dft", "energy_above_hull_meV_per_atom": 135, "magnetic_order": "none"}, "notes_on_the_results": {"notes": ["Without the coupling, neither edge is a threefold level that lies clear of the other bands, so no split-off energy is given.", "Spins at the valence edge: the band's two branches lie within 1 meV of each other. Near the zone-boundary point k = (0, 0, 0.5) they have no splitting that is linear in k, or one with a coefficient under 0.05 eV Å.", "Spins at the conduction edge: the band's two branches lie within 1 meV of each other. Near Γ they have no splitting that is linear in k, or one with a coefficient under 0.05 eV Å."]}, "run_times": {"this_property": ["r²SCAN+SOC single point with band energies (8 atoms, 96 k-points, with a search for the band edges over many further k-points): 11 s on 16 vCPUs (AMD EPYC)."]}}